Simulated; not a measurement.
{"title": "Selective deposition: binding and first reactions of Ru(dmbd)(CO)₃ [tricarbonyl(2,3-dimethylbutadiene)ruthenium] on bare Mo(110)", "notation": "A star marks what is bound to the surface. dmbd is 2,3-dimethylbutadiene and CO is carbonyl.", "series": [{"series": "Selective deposition: Ru(dmbd)(CO)₃ [tricarbonyl(2,3-dimethylbutadiene)ruthenium] on each surface", "what_changes": "the surface"}, {"series": "Selective deposition: each precursor on bare Mo(110)", "what_changes": "the precursor"}], "method": {"slab": "The slab was cut from the bulk crystal, with 4 atomic layers. The lowest 2 are held at the bulk's places. For this record DFT relaxed all but the 32 held atoms of the slab's 64 (Mo₆₄), in a periodic cell of 10.89 by 10.89 Å at 109° (1.12 nm²) that is 27.5 Å high.", "dft": "Plane-wave PAW DFT, with a cutoff of 540 eV (around which the plane waves fade out), a 3×3 mesh of k-points centred on Γ, Gaussian smearing of 0.2 eV and a dipole correction. Each gas is one molecule in a box, at the same cutoff. Structures were converged on r²SCAN+rVV10's own forces, to 0.03 eV/Å unless a doubt says otherwise, by our optimiser, in which a learned potential only chooses the next point. Each energy is then a single point with a search for lower electronic states, magnetic ones included. The values in optB88-vdW, rev-vdW-DF2 and RPBE are such single points on r²SCAN+rVV10's structures, and not those methods' own minima or saddles. RPBE has no dispersion term, so can put a state that dispersion binds, as it does a large adsorbed molecule, far too high.", "search_for_poses": "Poses of the whole molecule were proposed by the learned potential PET-MAD-S 1.6.0 and another learned potential, from 240 starts and by brief heating. DFT relaxed 6 of the lowest. The bound state is the lowest that stayed whole, of those and of the reactions' own starts, and a lower one may exist.", "search_for_reactions": "The sorts of reaction were chosen by rule, from the molecule's groups and the face's sites. Each was searched with the potential PET-MAD (PET-MAD-S 1.6, learned from r²SCAN without spin), with D3(BJ) added, from many docked starts at a few sites of each kind and from the lowest poses, by climbing from half-made bonds and by driving them. DFT followed the likeliest paths of the likeliest sorts, going by their tops and by how firmly their products are held. A product is its own path's, where one was joined, and a lower one may lie at another site. A saddle has a negative curvature in DFT, and was followed down on both sides. No barrier was searched for between the gas, the bound state and a path's own start. A lower path, or another reaction altogether, may exist.", "warnings": "The optimiser's points go through the program's interface for dynamics, which can warn of a trajectory's energy whenever the search jumps to an unrelated structure. A real change of electronic state at a given structure shows against its single point, and is then listed as a doubt.", "states": "All of these are r²SCAN+rVV10's, unless a key names another method. An atom's number is its place in the cell, and a bonded neighbour is any atom within about 1.3 times the sum of the covalent radii, which at a saddle can be a mere contact. Energies count from the surface before the step, with any arriving gas far away. An imaginary wavenumber is from DFT's curvature along a direction that the optimiser's model gave, so its size is a lower limit. Where a molecule has no bound empty level, its LUMO is a state of its box. A d band's centre is taken from 10 eV below the Fermi level to 5 eV above. The dipole is the whole cell's, and is positive where its positive end is on top. Positions are those of the molecule and the atoms that hold it, with the vacuum along +z."}, "known_errors": ["This method's transition states missed our check against measurements: r²SCAN+rVV10 put 18 of 19, mostly of small molecules on silicon and metals, lower against the gas than experiments do, and was off by 0.38 eV on average (76% of their mean size, or 3.7 decades in a rate at 250 °C), and rev-vdW-DF2 by 0.30 eV (59%). A second check judged r²SCAN+rVV10's mean errors by pass marks that we fixed beforehand. Its measurements are mostly of small molecules, and its desorptions mostly of weakly bound ones, near 200 K. The 55 free-energy barriers to desorption from metals were 22% off, mostly too high, which passes, but is no better than guessing one value for all (rev-vdW-DF2 was 30% off, mostly too low, and misses). Without Au and Ag r²SCAN+rVV10's error is 32%, which would miss. The 31 on bare oxides and graphite were 18% off, which passes (rev-vdW-DF2 was 29% off, and misses). The 20 prefactors of desorption were 1.5 decades off, mostly too high, which only just passes, but is no better than guessing one value for all. The 16 free-energy barriers to a first reaction on metals were 26% off, mostly too low, which misses (rev-vdW-DF2 was 26% off, mostly too low, and misses). The 14 free-energy barriers to a layer's decomposition on metals were 51% off, mostly too high, which misses, and is no better than guessing one value for all (rev-vdW-DF2 was 50% off, and misses). The worst was four times too high, in a perfect layer that left its fragments no free site, and 3 more layers gave no value. The 10 chances that a precursor reacts at a collision were 4.2 decades off, too high in 8, which misses, and is no better than guessing one value for all (rev-vdW-DF2 was 4.0 decades off, too high in 8, and misses). About half of those references are our estimates from the dose that saturates a face, whereas the calculation is for its best site. The 12 chances that H₂ or CH₄ reacts at a collision with a metal were 1.6 decades off, too high in 12, which passes (rev-vdW-DF2 was 1.0 decades off, too high in 10, and passes). The 43 full layers' densities were 27% off, which misses. On metals the outcome was right for 42 of 43 molecules that react on heating, and 18 of 27 that leave whole, which misses. Another 5 of its slowest cases hadn't ended. No rate was checked for a precursor of Mo, Ru or Hf, on a native oxide, or for any precursor on a layer.", "In r²SCAN+rVV10, 39 bound states moved by 0.02 eV on average (1% of the binding), and by 0.2 eV at most. The tops of 34 fastest reactions moved by 0.11 eV (11% of the barrier): four were lower by 0.1 to 0.5 eV, and three were higher, the worst by 0.8 and 1.2 eV. Once a slower reaction's top fell by 0.5 eV, which made it the fastest. Both searches share their potentials and their rules for sites, so they can miss the same path.", "Outside the rates, energies are electronic ones, extrapolated to no smearing, with no zero-point, thermal or entropy terms and no spin–orbit coupling. They hold for this slab and coverage, and the slab's size wasn't varied for this case.", "The face is one ideal slab, without steps, defects or impurities other than any that its description names, and it carries one such molecule in each cell.", "These are calculated steps on ideal slabs, and no forecast of whether or where a film grows, even where the methods agree. A rule that we built on such steps called 22 of 50 published cases of selective deposition rightly (44%), where always saying “no selectivity” gets 25."], "binding": {"value": {"quantity": "adsorption energy, which is negative where it binds. With its sign turned it's the barrier to desorption, if none lies in the way of adsorption", "eV": {"r²SCAN+rVV10": -5.6, "optB88-vdW": -4.83, "rev-vdW-DF2": -5.07, "RPBE": -2.37}, "agreement": "The slab's 3 methods with dispersion agree on the sign, and span 0.77 eV, or 14% of r²SCAN+rVV10's value. RPBE, without dispersion, has the same sign as r²SCAN+rVV10."}, "relaxed_poses_above_the_lowest_in_r²SCAN+rVV10_eV": "0.00, 0.00, 0.00, 0.00, 0.07, 0.07. These are the relaxations' own energies, before any search for a lower magnetic state.", "held_by": "9 bonds between its C and the face's Mo, 3 bonds between its Ru and the face's Mo and 5 bonds between its O and the face's Mo", "shortest_distances_Å": {"its C to the face's Mo": 2.17, "its Ru to the face's Mo": 2.74, "its O to the face's Mo": 2.15}, "its_most_stretched_bond": "C–O, by 17%", "states": {"the surface alone": {"bonded_neighbours_Å": {"Mo52": "10 Mo at 2.65 to 3.14", "Mo56": "10 Mo at 2.65 to 3.14"}, "bader_charges_e": {"Mo52": -0.07, "Mo56": -0.07}, "work_function_eV": 4.74, "d_band_centres_from_the_fermi_level_eV": {"Mo52": -0.34, "Mo56": -0.34}, "dipole_e_Å": 0.08}, "the free molecule": {"bonded_neighbours_Å": {"Ru65": "C84 1.91, C82 1.91, C86 1.91, C71 2.20, C66 2.20, C69 2.21, C67 2.21", "C82": "O83 1.15, Ru65 1.91", "C84": "O85 1.15, Ru65 1.91"}, "bader_charges_e": {"Ru65": 0.87, "C82": 0.99, "C84": 0.99}, "homo_lumo_gap_eV": {"r²SCAN+rVV10": 4.22}}, "the bound molecule": {"bonded_neighbours_Å": {"Mo52": "C82 2.17, C84 2.30, 10 Mo at 2.72 to 3.26, Ru65 2.83", "Mo56": "C84 2.17, C86 2.20, 10 Mo at 2.63 to 3.21, Ru65 2.74", "Ru65": "C86 1.99, C84 2.01, C82 2.04, C71 2.21, C69 2.21, C67 2.23, C66 2.23, Mo56 2.74, Mo52 2.83, Mo53 2.87", "C82": "O83 1.27, Ru65 2.04, Mo52 2.17, Mo49 2.19, Mo53 2.52", "C84": "O85 1.34, Ru65 2.01, Mo56 2.17, Mo51 2.21, Mo52 2.30"}, "bader_charges_e": {"Mo52": 0.51, "Mo56": 0.35, "Ru65": 0.7, "C82": 0.09, "C84": -0.14, "sum over the atoms from the gas": -3.0}, "work_function_eV": 3.98, "dipole_e_Å": 0.52}}, "vibrations": {"method": "r²SCAN+rVV10, harmonic, with imaginary wavenumbers written as negative", "moving_atoms": "C9H10O3Ru", "zero_point_energy_less_the_reactants_eV": -0.08, "wavenumbers_per_cm": [3207, 3205, 3140, 3134, 3118, 3116, 3093, 3090, 3018, 3016, 1511, 1503, 1494, 1492, 1470, 1462, 1421, 1402, 1399, 1360, 1345, 1296, 1206, 1123, 1102, 1046, 1040, 1013, 1007, 1000, 936, 922, 913, 817, 784, 730, 647, 607, 573, 556, 498, 486, 465, 456, 444, 440, 410, 389, 378, 361, 342, 329, 325, 313, 288, 277, 252, 227, 206, 198, 175, 160, 141, 138, 122, 113, 81, 60, 40]}, "positions_Å": "Mo49 3.56 5.19 12.65; Mo51 5.39 -0.04 12.58; Mo52 4.54 2.55 12.82; Mo53 6.40 5.14 12.77; Mo55 8.17 -0.05 12.71; Mo56 7.34 2.51 12.49; Mo57 9.08 5.19 12.59; Mo60 10.04 2.60 12.72; Ru65 6.31 3.24 14.92; C66 6.35 4.68 16.62; C67 5.62 3.52 17.02; C68 4.20 3.60 17.46; C69 6.31 2.26 16.91; C70 5.63 0.96 17.23; C71 7.64 2.31 16.42; H72 5.78 5.59 16.51; H73 7.39 4.80 16.86; H74 3.77 4.56 17.21; H75 3.57 2.82 17.02; H76 4.15 3.48 18.55; H77 4.59 0.94 16.91; H78 5.66 0.80 18.31; H79 6.16 0.13 16.75; H80 8.11 1.37 16.14; H81 8.33 3.09 16.73; C82 4.61 4.16 14.27; O83 3.82 5.01 14.78; C84 6.19 1.46 13.99; O85 6.63 0.23 14.33; C86 7.93 3.96 14.03; O87 9.23 3.98 14.36"}, "reactions": [{"sort": "scission of its Ru–dmbd bond", "equation": "Ru(dmbd)(CO)₃ → Ru(CO)₃* + dmbd*", "outcome": "DFT joined no sound path from the reactants to the product. Nor did it find a saddle near the proposed top. The product has a lower form, which a learned potential found and DFT relaxed, and the way to it wasn't calculated. The reaction energy is that form's.", "doubts": ["Some of these results are doubtful; see the notes after them."], "values": [{"quantity": "barrier, from the bound molecule to the constrained top", "eV": {"r²SCAN+rVV10": 0.97, "optB88-vdW": 1.04, "rev-vdW-DF2": 0.95, "RPBE": 1.13}, "agreement": "The slab's 3 methods with dispersion span 0.09 eV, or 9% of r²SCAN+rVV10's value."}, {"quantity": "energy of the constrained top, from the reactants apart", "eV": {"r²SCAN+rVV10": -4.63, "optB88-vdW": -3.79, "rev-vdW-DF2": -4.12, "RPBE": -1.24}, "agreement": "The slab's 3 methods with dispersion agree on the sign, and span 0.84 eV, or 18% of r²SCAN+rVV10's value. RPBE, without dispersion, has the same sign as r²SCAN+rVV10."}, {"quantity": "reaction energy with all the products on the surface, from the reactants apart", "eV": {"r²SCAN+rVV10": -6.16, "optB88-vdW": -5.17, "rev-vdW-DF2": -5.46, "RPBE": -2.39}, "agreement": "The slab's 3 methods with dispersion agree on the sign, and span 0.99 eV, or 16% of r²SCAN+rVV10's value. RPBE, without dispersion, has the same sign as r²SCAN+rVV10."}], "states": [{"state": "the constrained top", "lengths_Å": {"Ru65–C66": 3.74, "Ru65–C67": 4.21, "Ru65–C69": 3.72, "Ru65–C71": 2.42, "C66–Mo49": 2.47}, "bonded_neighbours_Å": {"Mo49": "C67 2.25, C66 2.47, C69 2.60, 10 Mo at 2.69 to 3.21", "Ru65": "C84 1.90, C82 2.03, C86 2.03, C71 2.42, Mo62 2.59, Mo51 2.68, Mo63 2.82, Mo50 3.02", "C66": "H72 1.11, H73 1.17, C67 1.45, Mo50 2.25, Mo54 2.39, Mo49 2.47", "C67": "C69 1.45, C66 1.45, C68 1.51, Mo49 2.25", "C69": "C67 1.45, C70 1.52, C71 1.54, Mo61 2.45, Mo49 2.60", "C71": "H80 1.10, H81 1.22, C69 1.54, Ru65 2.42, Mo61 2.44, Mo62 2.53"}, "bader_charges_e": {"Mo49": 0.31, "Ru65": 0.38, "C66": -0.5, "C67": -0.15, "C69": -0.2, "C71": -0.45}, "work_function_eV": 4.57, "dipole_e_Å": 0.15}, {"state": "the settled product", "bonded_neighbours_Å": {"Mo50": "C67 2.27, C69 2.28, C66 2.36, C71 2.36, 10 Mo at 2.75 to 3.20", "Ru65": "C82 1.90, C84 2.07, C86 2.19, Mo63 2.43, Mo58 2.64, Mo59 2.85, Mo62 2.96", "C66": "H73 1.10, H72 1.12, C67 1.48, Mo50 2.36, Mo51 2.46, Mo55 2.59", "C67": "C69 1.42, C66 1.48, C68 1.51, Mo50 2.27", "C69": "C67 1.42, C71 1.47, C70 1.50, Mo50 2.28", "C71": "H81 1.10, H80 1.12, C69 1.47, Mo50 2.36, Mo62 2.48, Mo61 2.57"}, "bader_charges_e": {"Mo50": 0.43, "Ru65": 0.17, "C66": -0.43, "C67": -0.15, "C69": -0.14, "C71": -0.41}, "work_function_eV": 4.32, "dipole_e_Å": 0.29}], "positions_Å": {"the constrained top": "Mo49 3.60 5.14 12.80; Mo50 2.72 7.83 12.63; Mo51 1.91 10.30 12.54; Mo52 4.52 2.55 12.78; Mo54 5.44 7.67 12.61; Mo58 -2.70 7.70 12.73; Mo61 0.92 5.17 12.68; Mo62 0.02 7.60 12.53; Mo63 -0.92 10.26 12.68; Ru65 0.75 9.00 14.58; C66 3.92 7.03 14.35; C67 3.45 5.80 14.95; C68 4.32 5.09 15.96; C69 2.03 5.52 14.84; C70 1.54 4.38 15.72; C71 0.95 6.60 14.65; H72 4.90 7.37 14.78; H73 3.15 7.88 14.57; H74 5.37 5.32 15.76; H75 4.07 5.45 16.96; H76 4.20 4.01 15.95; H77 1.60 4.68 16.78; H78 2.15 3.47 15.60; H79 0.51 4.12 15.51; H80 0.38 6.61 15.60; H81 -0.02 6.06 14.16; C82 0.89 11.01 14.28; O83 0.74 12.13 14.85; C84 0.80 9.15 16.48; O85 0.81 9.25 17.63; C86 -1.21 8.65 14.16; O87 -2.20 8.12 14.77", "the settled product": "Mo49 3.68 5.09 12.61; Mo50 2.73 7.70 12.77; Mo51 1.79 10.29 12.60; Mo55 4.53 10.25 12.59; Mo57 -1.80 5.20 12.83; Mo58 8.08 7.66 12.50; Mo59 7.19 10.20 12.56; Mo60 -0.87 2.60 12.74; Mo61 0.95 5.21 12.56; Mo62 -0.01 7.78 12.66; Mo63 2.80 0.07 12.67; Mo64 1.85 2.53 12.66; Ru65 -1.90 9.13 14.50; C66 3.03 9.29 14.48; C67 3.59 7.97 14.85; C68 5.00 7.90 15.38; C69 2.80 6.80 14.86; C70 3.38 5.50 15.36; C71 1.37 6.84 14.50; H72 3.80 10.07 14.69; H73 2.12 9.61 15.01; H74 5.50 8.86 15.36; H75 5.02 7.52 16.40; H76 5.65 7.16 14.83; H77 4.25 5.12 14.76; H78 2.63 4.71 15.42; H79 3.82 5.63 16.35; H80 0.91 5.85 14.69; H81 0.76 7.58 15.04; C82 -0.88 9.38 16.08; O83 -0.16 9.53 16.96; C84 -1.73 7.08 14.26; O85 -1.54 5.98 14.86; C86 -2.62 11.15 14.03; O87 -2.92 12.39 14.43"}, "notes_on_the_results": {"doubts": ["Its top is no saddle, but a structure on the way that stands in for one, so it's rough."]}}, {"sort": "scission of its Ru–CO bond", "equation": "Ru(dmbd)(CO)₃ → Ru(dmbd)(CO)₂* + CO*", "reacting_bonds": {"where_the_path's_search_began": "with the molecule's Ru brought to a Mo atom bonded to ten Mo, and its C to a Mo atom bonded to ten Mo", "bonds_to_break": ["Ru65–C84"], "pairs_that_the_search_drew_together": ["Ru65–Mo50", "C84–Mo49"]}, "outcome": "One saddle was found on the path. The product has a lower form, which a learned potential found and DFT relaxed, and the way to it wasn't calculated. The reaction energy is that form's.", "doubts": ["Some of these results are doubtful; see the notes after them."], "values": [{"quantity": "barrier, from the bound molecule to the highest saddle", "eV": {"r²SCAN+rVV10": 0.38, "optB88-vdW": 0.39, "rev-vdW-DF2": 0.44, "RPBE": 0.36}, "agreement": "The slab's 3 methods with dispersion span 0.06 eV, or 16% of r²SCAN+rVV10's value."}, {"quantity": "energy of the highest saddle, from the reactants apart", "eV": {"r²SCAN+rVV10": -5.22, "optB88-vdW": -4.44, "rev-vdW-DF2": -4.63, "RPBE": -2.01}, "agreement": "The slab's 3 methods with dispersion agree on the sign, and span 0.78 eV, or 15% of r²SCAN+rVV10's value. RPBE, without dispersion, has the same sign as r²SCAN+rVV10."}, {"quantity": "reaction energy with all the products on the surface, from the reactants apart", "eV": {"r²SCAN+rVV10": -5.72, "optB88-vdW": -4.84, "rev-vdW-DF2": -5.06, "RPBE": -2.37}, "agreement": "The slab's 3 methods with dispersion agree on the sign, and span 0.88 eV, or 15% of r²SCAN+rVV10's value. RPBE, without dispersion, has the same sign as r²SCAN+rVV10."}], "states": [{"state": "the saddle", "is": "a saddle", "energy_eV": -5.22, "lengths_Å": {"Ru65–C84": 2.82, "Ru65–Mo50": 2.7, "C84–Mo49": 1.97}, "imaginary_wavenumber_per_cm": 34, "bonded_neighbours_Å": {"Mo49": "C84 1.97, C82 2.33, 10 Mo at 2.67 to 3.28, Ru65 2.84", "Mo50": "C82 2.15, C86 2.23, 10 Mo at 2.63 to 3.21, Ru65 2.70", "Ru65": "C86 1.94, C82 1.99, C66 2.15, C67 2.20, C71 2.25, C69 2.29, Mo50 2.70, Mo49 2.84, Mo54 2.86", "C84": "O85 1.23, Mo49 1.97, Mo53 2.22, Mo52 2.59"}, "bader_charges_e": {"Mo49": 0.6, "Mo50": 0.35, "Ru65": 0.57, "C84": 0.2, "sum over the atoms from the gas": -3.05}, "work_function_eV": 3.99, "dipole_e_Å": 0.51, "other_bonds_since_the_reactants": "Mo49–C82, Mo50–C82, Mo50–C86, Mo51–O87, Mo52–C84, Mo53–C84, Mo53–O85, Mo54–Ru65 and 6 more formed"}, {"state": "the settled product", "bonded_neighbours_Å": {"Mo49": "C82 2.30, 10 Mo at 2.64 to 3.28, Ru65 2.75", "Mo50": "C82 2.18, C86 2.20, 10 Mo at 2.61 to 3.21, Ru65 2.72", "Ru65": "C86 1.99, C82 2.01, C66 2.17, C67 2.21, C71 2.24, C69 2.26, Mo50 2.72, Mo54 2.72, Mo49 2.75", "C84": "O85 1.27, Mo52 1.95, Mo53 2.30, Mo56 2.30"}, "bader_charges_e": {"Mo49": 0.35, "Mo50": 0.35, "Ru65": 0.44, "C84": 0.04}, "work_function_eV": 4.05, "dipole_e_Å": 0.47}], "notes_on_the_results": {"doubts": ["Another proposed path, which might be lower, came to nothing in DFT. The path has a hump, at which no saddle was found."]}}], "other_sorts_that_were_searched": [{"sort": "scission of one of its C–H bonds", "equation": "Ru(dmbd)(CO)₃ → C₉H₉O₃Ru* + H*, by C–H scission", "outcome": "The potential ranked it behind those above, so DFT didn't follow it."}], "rates": {"about": "Rates are by transition-state theory, from each named method's energies on r²SCAN+rVV10's structures, with a value for each temperature. The spread is the range of the methods' logarithms. rev-vdW-DF2 and optB88-vdW are close kin, so their agreement shows little. Gases are ideal, with their translation, rigid rotation, symmetry number and spin. Calculated vibrations are r²SCAN+rVV10's harmonic ones, of the whole molecule and of the surface's light atoms that it engages. A small imaginary one counts as real, and any under 50 cm⁻¹ is raised to that. Estimated vibrations come from a rule of ours, which turns a gas's rigid motions into soft vibrations and is fitted to calculated ones, so their prefactors are only typical ones. On 919 calculated states, most of them outside that fit, it misses the free energy's thermal part by 12% on average (about 13-fold in a rate at 280 °C), and by far more with bulky ligands, so it's shifted to match a like calculated state where there is one. Every site is taken to cover 0.2 nm², to match the calculated one, to ignore its neighbours and to trap each molecule that strikes it while it's empty. Desorption follows from that by detailed balance. “At once” marks a constant over kT/h, about 10¹³ s⁻¹, where this theory fails and no spread is given. A reaction's rate is how fast an unreacted site is converted for good, if that were its only reaction. A product can fall back until its by-product leaves, or until a further step uses it up, which is assumed to take a second. Only the time that a site spends unreacted is counted, so a rate can exceed that step's. The rate includes the wait for a molecule, so it can't exceed the collisions, and methods that all reach that limit may still differ on the barrier. Tunnelling, other conformers and a weakly bound molecule's free gliding are left out, so the spread isn't the whole error. These are single steps on an ideal face, and not rates of growth.", "celsius": [150, 250, 350, 450], "gas_pressure_Pa": 10, "log10_collisions_with_a_site_per_second": [4.2, 4.1, 4.1, 4.1], "the_whole_molecule": {"vibrations": "calculated", "entropy_of_adsorption_J_per_mol_K_at_250_C_and_1_bar": -260, "desorption": {"log10_prefactor_per_second_at_250_C": 21.5, "arrhenius_activation_energy_eV_at_250_C": {"r²SCAN+rVV10": 5.62, "rev-vdW-DF2": 5.1, "optB88-vdW": 4.86}, "log10_rate_constant_per_second": {"r²SCAN+rVV10": [-45.5, -32.7, -24.0, -17.8], "rev-vdW-DF2": [-39.2, -27.6, -19.7, -14.1], "optB88-vdW": [-36.4, -25.3, -17.8, -12.4], "spread": [9.1, 7.4, 6.2, 5.4]}}, "log10_share_of_sites_taken_if_it_did_not_react": {"r²SCAN+rVV10": [0.0, 0.0, 0.0, 0.0], "rev-vdW-DF2": [0.0, 0.0, 0.0, 0.0], "optB88-vdW": [0.0, 0.0, 0.0, 0.0], "spread": [0.0, 0.0, 0.0, 0.0]}}, "reactions": [{"equation": "Ru(dmbd)(CO)₃ → Ru(CO)₃* + dmbd*", "note": "A constrained structure stands in for its transition state, so its rate is rough.", "vibrations": "calculated and estimated", "over_its_transition_state_from_the_bound_molecule": {"log10_prefactor_per_second_at_250_C": 12.9, "arrhenius_activation_energy_eV_at_250_C": {"r²SCAN+rVV10": 0.91, "rev-vdW-DF2": 0.89, "optB88-vdW": 0.98}, "log10_rate_constant_per_second": {"r²SCAN+rVV10": [2.1, 4.2, 5.6, 6.6], "rev-vdW-DF2": [2.3, 4.3, 5.7, 6.7], "optB88-vdW": [1.2, 3.5, 5.0, 6.1], "spread": [1.1, 0.8, 0.7, 0.6]}}, "log10_reverse_rate_constant_per_second": {"r²SCAN+rVV10": [-5.1, -1.7, 0.6, 2.2], "rev-vdW-DF2": [-2.9, 0.1, 2.1, 3.5], "optB88-vdW": [-3.3, -0.2, 1.8, 3.3], "spread": [2.2, 1.8, 1.5, 1.3]}, "log10_chance_that_a_colliding_molecule_reacts_before_it_leaves": {"r²SCAN+rVV10": [0.0, 0.0, 0.0, 0.0], "rev-vdW-DF2": [0.0, 0.0, 0.0, 0.0], "optB88-vdW": [0.0, 0.0, 0.0, 0.0], "spread": [0.0, 0.0, 0.0, 0.0]}, "log10_rate_per_site_per_second_if_it_were_the_only_reaction": {"r²SCAN+rVV10": [2.1, 3.9, 4.0, 3.9], "rev-vdW-DF2": [2.3, 3.8, 3.5, 3.1], "optB88-vdW": [1.2, 3.2, 3.1, 2.8], "spread": [1.1, 0.7, 0.9, 1.1]}}, {"equation": "Ru(dmbd)(CO)₃ → Ru(dmbd)(CO)₂* + CO*", "note": "By r²SCAN+rVV10 at 150 °C its product mostly falls back, so its rate rests on the assumed further step, and would be higher if that is quicker, as when its parts move apart on the metal or one of them desorbs.", "vibrations": "calculated", "over_its_transition_state_from_the_bound_molecule": {"log10_prefactor_per_second_at_250_C": 12.9, "log10_rate_constant_per_second": {"r²SCAN+rVV10": [8.5, 9.3, 9.9, 10.3], "rev-vdW-DF2": [7.8, 8.8, 9.5, 9.9], "optB88-vdW": [8.3, 9.2, 9.8, 10.2], "spread": [0.7, 0.5, 0.4, 0.4]}}, "log10_rate_per_site_per_second_if_it_were_the_only_reaction": {"r²SCAN+rVV10": [1.9, 1.6, 1.4, 1.3], "rev-vdW-DF2": [0.5, 0.4, 0.4, 0.4], "optB88-vdW": [0.6, 0.6, 0.5, 0.5], "spread": [1.4, 1.2, 1.0, 0.9]}}]}, "run_times": ["placing of the adsorbate's starts, by geometry alone: 5 s on 4 vCPUs (AMD EPYC).", "relaxations with a learned potential, and not DFT, 2 runs (87 atoms): 2 to 34 s each on one shared H100.", "anneals by molecular dynamics, and relaxations with a learned potential, and not DFT, 3 runs (87 atoms): 42 to 65 s each on one shared H100.", "search for poses with the learned potential PET-MAD-S 1.6.0 and D3 (87 atoms): 1,821 s on 16 vCPUs (AMD EPYC).", "r²SCAN+rVV10 relaxation, with the learned potential PET-MAD choosing the steps, 10 runs (64 to 87 atoms): 94 to 1,281 s each on 16 vCPUs (AMD EPYC, Intel Xeon).", "r²SCAN+rVV10 single point, with a search for lower electronic states, 9 runs (64 to 87 atoms): 630 to 2,534 s each on 16 vCPUs (AMD EPYC, Intel Xeon).", "r²SCAN+rVV10 relaxation of a molecule in the DFT code, with the learned potential PET-MAD choosing the steps (23 atoms): 43 s on 16 vCPUs (AMD EPYC).", "r²SCAN+rVV10 single point of a molecule in the DFT code, with a search for lower electronic states (23 atoms): 45 s on 16 vCPUs (AMD EPYC).", "search for the step's paths with the learned potential PET-MAD and D3(BJ), 3 runs (87 atoms): 1,943 to 5,111 s each on 16 vCPUs (Intel Xeon).", "r²SCAN+rVV10 search for saddles and their ends in the DFT code, with the learned potential PET-MAD choosing the steps, 2 runs (87 atoms): 13,540 to 28,551 s each on 32 vCPUs (AMD EPYC, Intel Xeon).", "search for the lowest product with the learned potential PET-MAD and D3(BJ) (87 atoms): 350 s on 16 vCPUs (AMD EPYC).", "r²SCAN+rVV10 search near a path's top in the DFT code, with the learned potential PET-MAD choosing the steps (87 atoms): 3,737 s on 16 vCPUs (Intel Xeon).", "rev-vdW-DF2 single point, with a search for lower electronic states, 6 runs (64 to 87 atoms): 327 to 1,299 s each on 16 vCPUs (AMD EPYC, Intel Xeon).", "optB88-vdW single point, with a search for lower electronic states, 6 runs (64 to 87 atoms): 302 to 2,022 s each on 16 vCPUs (AMD EPYC, Intel Xeon).", "RPBE single point, with a search for lower electronic states, 6 runs (64 to 87 atoms): 357 to 1,751 s each on 16 vCPUs (AMD EPYC, Intel Xeon).", "rev-vdW-DF2 single point of a molecule in the DFT code, with a search for lower electronic states (23 atoms): 19 s on 16 vCPUs (AMD EPYC).", "optB88-vdW single point of a molecule in the DFT code, with a search for lower electronic states (23 atoms): 19 s on 16 vCPUs (AMD EPYC).", "RPBE single point of a molecule in the DFT code, with a search for lower electronic states (23 atoms): 17 s on 16 vCPUs (AMD EPYC).", "rev-vdW-DF2 single points on 3 structures in the DFT code, with a search for lower electronic states (87 atoms): 1,496 s on 16 vCPUs (AMD EPYC).", "optB88-vdW single points on 3 structures in the DFT code, with a search for lower electronic states (87 atoms): 3,667 s on 16 vCPUs (Intel Xeon).", "RPBE single points on 3 structures in the DFT code, with a search for lower electronic states (87 atoms): 3,352 s on 16 vCPUs (Intel Xeon).", "r²SCAN+rVV10 force constants by finite differences in the DFT code, 16 runs (23 to 87 atoms): 676 to 7,562 s each on 16 vCPUs (AMD EPYC, Intel Xeon)."]}